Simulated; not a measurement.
{"material": "amorphous Hf oxynitride with 50% N", "nominal_atomic_percent": {"Hf": 38.46, "N": 30.77, "O": 30.77}, "how_its_cells_were_made": "The learned potential PET-MAD-S 1.6 cooled 6 melts of about 104 atoms (starting temperature 4400 to 4500 K) at 96 to 300 K/ps, with its pressure corrected to DFT's, to 45% of their starting temperature, and then to 300 K in a few ps. VASP, in r²SCAN+rVV10 without spin, then relaxed each glass's atoms and volume at 0 K. Springs kept the hot anions from pairing. So fast a quench leaves more disorder than a real glass has, and the composition may really crystallise or unmix.", "cell": "Number 3 of 6. One cell's values scatter about the glass's.", "atoms_in_the_cell": {"Hf": 40, "N": 32, "O": 32}, "structure": {"method": "A learned potential's quench, last relaxed in r²SCAN+rVV10 by our DFT code.", "cubic_cell_side_angstrom": 10.931, "positions_angstrom": {"Hf": [[9.76, 8.19, 3.74], [2.22, 10.41, 7.75], [3.2, 7.46, 8.46], [5.45, 6.48, 6.48], [7.58, 0.31, 4.85], [3.82, 1.75, 0.53], [4.43, 9.4, 5.25], [8.64, 2.8, 2.1], [5.44, 9.89, 8.19], [8.19, 3.51, 9.66], [5.22, 4.03, 8.62], [1.98, 10.35, 3.16], [2.19, 2.81, 9.05], [10.21, 3.42, 6.93], [8.94, 9.1, 9.62], [10.66, 0.92, 5.02], [1.85, 7.11, 5.46], [7.21, 3.8, 5.07], [4.0, 9.62, 10.91], [4.69, 1.31, 3.39], [2.5, 4.04, 6.21], [1.04, 2.26, 1.8], [8.95, 6.34, 0.89], [8.16, 0.8, 7.94], [5.25, 1.76, 6.71], [6.52, 9.71, 2.17], [5.97, 6.81, 10.35], [2.63, 5.12, 0.17], [10.63, 5.05, 3.99], [6.02, 4.33, 1.19], [9.77, 10.73, 1.85], [10.67, 0.85, 9.83], [6.75, 6.69, 3.4], [3.61, 7.49, 2.42], [10.81, 5.42, 9.51], [3.31, 4.34, 3.31], [8.73, 6.39, 6.84], [0.98, 8.55, 0.39], [6.72, 0.69, 10.67], [10.48, 9.17, 6.71]], "N": [[3.98, 0.05, 7.0], [9.72, 6.32, 2.78], [2.27, 9.25, 9.67], [5.81, 4.34, 6.51], [5.39, 0.5, 1.48], [3.82, 3.47, 10.24], [6.64, 2.34, 8.38], [2.84, 8.42, 4.17], [10.52, 7.18, 5.5], [2.79, 1.16, 2.22], [3.6, 2.95, 7.55], [7.83, 8.4, 3.1], [9.42, 4.59, 0.05], [6.17, 2.0, 4.83], [4.46, 8.38, 7.02], [7.27, 10.21, 9.16], [6.65, 0.01, 6.68], [9.9, 10.5, 8.21], [8.4, 1.02, 3.02], [10.44, 10.0, 10.85], [9.27, 4.92, 8.16], [3.11, 6.01, 6.62], [4.67, 0.35, 9.9], [6.58, 4.75, 10.06], [5.18, 8.37, 1.51], [7.3, 4.15, 3.01], [2.12, 3.99, 1.77], [0.08, 9.09, 2.41], [4.84, 8.37, 9.63], [1.73, 5.28, 4.39], [9.42, 10.03, 5.14], [0.37, 0.72, 3.17]], "O": [[1.04, 4.16, 7.74], [1.57, 8.43, 7.15], [4.69, 5.82, 3.15], [7.02, 7.07, 7.59], [4.7, 3.06, 2.13], [4.51, 5.79, 0.59], [8.57, 1.34, 10.01], [1.3, 1.11, 8.4], [9.84, 2.34, 8.49], [3.52, 2.96, 4.68], [7.33, 6.04, 5.21], [7.17, 2.67, 0.6], [2.11, 6.87, 1.25], [10.43, 3.37, 2.93], [3.45, 0.07, 4.41], [0.99, 10.64, 6.02], [7.9, 10.26, 0.81], [1.02, 3.99, 10.27], [4.76, 6.04, 8.65], [2.61, 9.33, 1.52], [6.93, 6.17, 1.38], [10.5, 7.15, 10.67], [0.65, 2.72, 5.61], [8.89, 1.84, 5.98], [9.56, 7.84, 8.04], [7.86, 7.58, 10.47], [1.84, 6.28, 9.52], [9.26, 4.51, 5.46], [10.2, 1.64, 0.89], [5.88, 10.39, 4.0], [1.75, 1.56, 10.79], [5.49, 7.7, 4.68]]}}, "density": {"method": "The volume that VASP's r²SCAN+rVV10 gave after the learned potential's quench.", "known_error": "It was 4% from the measured density (root mean square) in 45 oxide glasses and dense films.", "g_per_cm3": 10.3}, "thermal_conductivity": {"method": "Calculated by the harmonic theory of Allen and Feldman, in r²SCAN+rVV10 without spin, by our plane-wave PAW DFT code. That relaxed the cell's atoms again at its volume, to 0.003 eV/Å, and found its force constants by perturbation theory, at 500 eV and Γ. They were interpolated to 4×4×4 wavevectors, with the long-ranged forces of the Born charges. A mode's diffusivity sums its couplings to the others by the heat flux, and we gave that sum's delta function a Gaussian's standard deviation of 1.1 meV, which is four spacings of the lower half of the modes. The modes have Bose–Einstein statistics, and the structure is frozen at every temperature. Anharmonicity, the long free paths of sound waves, any electrons' heat and a film's interfaces are left out.", "known_error": "It usually reads low, and it failed its check on films. For about 55 bulk oxide glasses at room temperature, it gave a median 0.8 of the measured value, and 0.65 to 1.1 for eight in ten. About a quarter of those were measured as diffusivities, which we multiplied by our own heat capacities. For 19 oxide and nitride films the median was 0.8 too, but that range was 0.5 to 1.6, and it predicted the changes between one laboratory's films no better than assuming none. In–Zn and In–Ga–Zn oxides read 0.45 to 0.75, and no oxide of Hf or Zr could be checked. Other temperatures are nearly unchecked, and the cold values can be much lower still, as Si₃N₄'s was at 100 K.", "cautions": ["Some of these results are doubtful; see the notes after them."], "at_300_k_w_per_m_k": 0.887, "along_x_y_and_z_at_300_k_w_per_m_k": [0.882, 0.871, 0.908], "by_temperature_w_per_m_k": {"100 K": 0.462, "150 K": 0.617, "200 K": 0.735, "250 K": 0.823, "300 K": 0.887, "400 K": 0.967, "500 K": 1.01, "600 K": 1.04}, "notes_on_the_results": {"cautions": ["In this cell, the Bragg reflections are near or over our limit for a glass, so there may be some crystalline order.", "In this cell, some interpolated modes away from Γ are imaginary, and are left out."]}}, "dielectric_response": {"method": "Perturbation theory in r²SCAN+rVV10 by our DFT code, on a shifted 2×2×2 mesh, with the ions' part from the harmonic modes at Γ. One soft mode can dominate that part in a cell.", "known_error": "These weren't themselves checked against measurements. In 356 oxide cells both constants were a median 2% above those of a method in VASP, whose static constant erred by about 25% against measured oxides. That one was 1.6 to 1.8 times too high for five of nine films with much La or Zr, and only 0.4 to 0.6 of the four highest measured constants, those of Nb₂O₅, SrTa₂O₆, LaLuO₃ and a bismuth borate.", "electronic_dielectric_constant": 6.25, "static_dielectric_constant": 24.6, "mean_born_charges_e": {"Hf": 4.88, "N": -3.4, "O": -2.71}}, "notes_on_the_results": {"remarks": ["2 of the 6 melts showed Bragg peaks at first, and ended amorphous only when cooled again, faster."]}, "run_times": ["r²SCAN+rVV10 relaxation, perturbation theory with a field and Allen–Feldman sums in our DFT code (104 atoms): 1,013 s on 16 vCPUs (AMD EPYC)."]}